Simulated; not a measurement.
{"formula": "Cu2(OH)3Cl", "space_group": "P2_1/m", "property": "magnetic ground state among collinear orders", "method": {"name": "r²SCAN+rVV10", "program": "dft", "known_error": "On insulators without a U in our tests, it told rightly whether a magnet has a net moment or is an antiferromagnet in 124 of 135, missed measured ordered moments by 0.4 μB on average, and gave an order to 9 of 22 that really have none. Its competing phases and elements may have used one too. Put on one zero, their energies agreed within 0.13 meV per atom in nine of ten, but about one magnetic run in fifty ended in another state."}, "notes": ["The moments are spins alone, and a site's is that within a sphere whose radius is about 0.4 of its atom's shortest bond.", "A label such as Cu1 counts that element's sites, in the structure's order.", "A real form can lie above another if it is made at high pressure or temperature. DFT can also misrank two forms, as r²SCAN puts rutile above anatase, and hcp Co above bcc.", "Without a U, the gap in r²SCAN+rVV10 of a compound with moments on an open d shell can be several times too narrow."], "caution": "Some of these results are doubtful; see the notes after them.", "structure": {"cell": {"a": 5.606, "b": 6.053, "c": 5.674, "beta": 93.36}, "sites": [["Cu", "2a", 0, 0, 0], ["Cu", "2e", 0.5026, 0.25, 0.9866], ["O", "2e", 0.1241, 0.25, 0.1735], ["O", "4f", 0.3157, 0.5056, 0.8572], ["H", "2e", 0.0692, 0.25, 0.3329], ["H", "4f", 0.3001, 0.5314, 0.6868], ["Cl", "2e", 0.7897, 0.25, 0.6235]], "relaxed_in": "r²SCAN+rVV10", "starting_structure": "a measured one from the Crystallography Open Database"}, "values": {"magnetic_order": "antiferromagnetic", "kind_of_order_is_decided_in_this_method": true, "net_moment_μB_per_formula_unit": 0.0, "site_moments_μB": {"Cu1": [0.68, -0.68], "Cu2": [0.69, -0.69], "O1": [0.07, -0.07], "O2": [0.04, -0.04]}, "list_of_orders": [{"order": "the ground state's order (spins opposed in none of the Cu1–Cu1 pairs at 3.02 Å, all of the Cu2–Cu2 pairs at 3.02 Å, all of the Cu1–Cu1 pairs at 5.61 Å, all at 5.67 Å and none of the Cu1–Cu2 pairs at 6.31 Å)", "energy_meV_per_magnetic_atom": -7.6}, {"order": "spins opposed in none of the Cu1–Cu1 pairs at 3.02 Å, all of the Cu2–Cu2 pairs at 3.02 Å, all of the Cu1–Cu1 pairs at 5.61 Å, none at 5.67 Å and all of the Cu1–Cu2 pairs at 6.31 Å", "energy_meV_per_magnetic_atom": -7.3}, {"order": "spins opposed in none of the Cu1–Cu1 pairs at 3.02 Å, all of the Cu2–Cu2 pairs at 3.02 Å, none of the Cu1–Cu1 pairs at 5.61 Å, none at 5.67 Å and half of the Cu1–Cu2 pairs at 6.31 Å", "energy_meV_per_magnetic_atom": -5.2}, {"order": "spins opposed in all of the Cu1–Cu1 pairs at 3.02 Å, all of the Cu2–Cu2 pairs at 3.02 Å, none of the Cu1–Cu1 pairs at 5.61 Å, all at 5.67 Å and half of the Cu1–Cu2 pairs at 6.31 Å", "energy_meV_per_magnetic_atom": -2.1}, {"order": "parallel spins", "energy_meV_per_magnetic_atom": 0}]}, "ground_state": {"method": "r²SCAN+rVV10", "program": "dft", "energy_above_hull_meV_per_atom": 6}, "notes_on_the_results": {"notes": ["By their coarse meshes of k-points, the list's energies can be several meV off.", "The crystal lies 6 meV per atom above another structure of this formula, one from the Materials Project in space group P2_1/c.", "Spins are opposed in all of the Cu2–Cu2 pairs at 3.03 Å and in none of the Cu1–Cu2 pairs at 3.17 Å.", "This is the lowest state found from 15 collinear starts. The list's distances and energies, per Cu, are from rougher runs with fewer k-points, on the structure relaxed from parallel spins. With the two compared states relaxed and with the full k-points, this state lies 8.4 meV per Cu below parallel spins. The list leaves out further states, from −3.6 up."]}}